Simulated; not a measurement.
{"material": "amorphous Y₀.₆Er₀.₄O₁.₅ on SiGe", "family": "amorphous insulators on silicon, germanium and other cubic channels", "design": {"channel": "SiGe", "host": "Y", "guest": "Er", "share": 0.4, "nitrogen": 0}, "what": "one periodic stack of amorphous Y₀.₆Er₀.₄O₁.₅ and SiGe(001), with two interfaces", "formula": "Er18Y28Ge44O85Si44", "method": "A stack is periodic, with two abrupt interfaces on SiGe(001), and has no native oxide, interlayer, hydrogen or fixed charge. The insulator has just enough extra anions to take the electrons of the faces' cut bonds. The channel is an unstrained, ordered cell of eight atoms, and not a random alloy. The insulator was melted and quenched between the faces by the learned potential PET-MAD, with every mass set to 25 u, under restraints that keep the channel whole, its back bonds free of anions, the anions apart and the film unpolarised. Then r²SCAN relaxed it for up to about eight steps at one k-point, with the channel's inner planes held, and lined up the two sides by the potentials at their atoms. The insulator's edges are medians over 6 cells of the glass alone, which PET-MAD quenched and r²SCAN relaxed. They are from PBE0 with 1/ε∞ of exact exchange, in one snapshot of PET-MAD's zero-point and 300 K vibrations. The channel's edges are HSE06's at r²SCAN's lattice, with the valence edge raised as spin–orbit coupling raises r²SCAN's. The code is our DFT code, but for the channel's lattice and spin–orbit shift and the glass's ε∞, which are VASP's.", "check_against_measurements": {"summary": "This method failed its check, against internal photoemission from one group on 12 channels and photoemission from seven groups on silicon. Between channels, a change in the insulator's conduction edge over the channel's valence edge was 0.68 eV off (root mean square), where 0.5 was allowed and predicting no change gives 0.70. A change of insulator was 0.69 eV off for electrons, against 0.64, and 0.87 for holes, against 0.92. Without silica, both were about twice as far off as predicting no change. Against internal photoemission, the conduction edges of insulators other than silica lay 0.5 eV too low on silicon, on average, and 0.5 eV too high on germanium. Barriers for holes were 0.7 eV too high on average, and Al₂O₃'s and HfO₂'s on silicon 0.9 to 2.3 eV too high. Nine of the alloy channels weren't compared, SiGe among them. The channel's gap, which the barrier for electrons subtracts, is unchecked, as are the density, the permittivity and the bonds.", "properties": {}}, "known_limit": "Where our DFT code holds a lanthanide's 4f shell in the core, it uses pslibrary's PAW files with an added f projector. That projector was set by agreement with VASP, so a repeat in VASP isn't wholly independent.", "caveats": ["The potential feels no long-range field, and it sets where the ions near the interface end up, and so the interface's dipole. Melting eight pairs again in r²SCAN moved their mean barriers by up to 0.7 eV, and the standard errors leave that out.", "A stack has a gap if r²SCAN gives it over 0.3 eV at its one k-point. The others are averaged in, and the mean is unsound if they are the majority.", "The learned potential treated Er as Y. DFT has Er with its 4f shell in the core, so the edges leave out any 4f levels.", "By our own rule, a cell is partly crystallised if its cations' strongest Bragg peak is over half a perfect crystal's. Glassy ones have 0.15 to 0.4 of it, and some lie between.", "The hybrid's gaps of these glasses can miss those of real films by about 2 eV either way. Silica's is 9.9 eV against a measured 8.9 (Afanas'ev and Stesmans, 2000)."], "this_stack": {"electron_barrier_ev": 1.523, "hole_barrier_ev": 3.203, "r2scan_gap_at_one_k_point_ev": 1.117}, "mean_of_all_stacks": {"electron_barrier_ev": 1.859, "hole_barrier_ev": 2.867, "percent_with_a_gap": 100.0}, "partly_crystallised": false, "strongest_bragg_peak_of_the_cations": 0.488, "mean_atom_of_the_channel_faces": {"bonds_to_insulator_anions": 2.062, "bonds_to_insulator_cations": 0.0, "bonds_along_the_face": 0.0, "share_with_under_four_bonds": 0.0}, "largest_force_left_ev_angstrom": 0.209, "quench_ps": 13.8, "structure_from_learned_potential": {"lattice_angstrom": [[11.106, 0.0, 0.0], [0.0, 11.106, 0.0], [0.0, 0.0, 32.296]], "sites_fractional": [["Si", 0.0397, 0.0264, 0.4375], ["Ge", 0.249, 0.2337, 0.4227], ["Si", 0.9906, 0.4795, 0.4398], ["Ge", 0.2816, 0.7552, 0.4299], ["Si", 0.4778, 0.987, 0.4337], ["Ge", 0.7758, 0.2788, 0.4235], ["Si", 0.5548, 0.5107, 0.4312], ["Ge", 0.7479, 0.7427, 0.4322], ["Si", 0.1209, 0.38, 0.3895], ["Ge", 0.3876, 0.1159, 0.383], ["Si", 0.1279, 0.8764, 0.3914], ["Ge", 0.4007, 0.6161, 0.3886], ["Si", 0.6354, 0.3832, 0.3812], ["Ge", 0.8939, 0.1206, 0.3903], ["Si", 0.621, 0.8784, 0.3912], ["Ge", 0.8933, 0.6246, 0.3916], ["Si", 0.006, 0.2522, 0.3448], ["Ge", 0.2464, 0.9974, 0.3436], ["Si", 0.008, 0.7524, 0.3465], ["Ge", 0.2507, 0.5033, 0.3465], ["Si", 0.5069, 0.2519, 0.3433], ["Ge", 0.7495, 0.0026, 0.3474], ["Si", 0.5083, 0.7531, 0.3447], ["Ge", 0.7601, 0.5132, 0.3429], ["Si", 0.1223, 0.125, 0.3009], ["Ge", 0.3778, 0.375, 0.3009], ["Si", 0.1223, 0.625, 0.3009], ["Ge", 0.3778, 0.875, 0.3009], ["Si", 0.6223, 0.125, 0.3009], ["Ge", 0.8778, 0.375, 0.3009], ["Si", 0.6223, 0.625, 0.3009], ["Ge", 0.8778, 0.875, 0.3009], ["Si", 0.0027, 0.0, 0.2579], ["Ge", 0.2472, 0.25, 0.2579], ["Si", 0.0027, 0.5, 0.2579], ["Ge", 0.2472, 0.75, 0.2579], ["Si", 0.5027, 0.0, 0.2579], ["Ge", 0.7472, 0.25, 0.2579], ["Si", 0.5027, 0.5, 0.2579], ["Ge", 0.7472, 0.75, 0.2579], ["Si", 0.1223, 0.375, 0.2149], ["Ge", 0.3778, 0.125, 0.2149], ["Si", 0.1223, 0.875, 0.2149], ["Ge", 0.3778, 0.625, 0.2149], ["Si", 0.6223, 0.375, 0.2149], ["Ge", 0.8778, 0.125, 0.2149], ["Si", 0.6223, 0.875, 0.2149], ["Ge", 0.8778, 0.625, 0.2149], ["Si", 0.0027, 0.25, 0.1719], ["Ge", 0.2472, 0.0, 0.1719], ["Si", 0.0027, 0.75, 0.1719], ["Ge", 0.2472, 0.5, 0.1719], ["Si", 0.5027, 0.25, 0.1719], ["Ge", 0.7472, 0.0, 0.1719], ["Si", 0.5027, 0.75, 0.1719], ["Ge", 0.7472, 0.5, 0.1719], ["Si", 0.1223, 0.125, 0.129], ["Ge", 0.3778, 0.375, 0.129], ["Si", 0.1223, 0.625, 0.129], ["Ge", 0.3778, 0.875, 0.129], ["Si", 0.6223, 0.125, 0.129], ["Ge", 0.8778, 0.375, 0.129], ["Si", 0.6223, 0.625, 0.129], ["Ge", 0.8778, 0.875, 0.129], ["Si", 0.0021, 0.9988, 0.086], ["Ge", 0.2456, 0.254, 0.0853], ["Si", 0.9968, 0.5008, 0.0867], ["Ge", 0.2503, 0.7487, 0.0845], ["Si", 0.4961, 0.0031, 0.084], ["Ge", 0.7457, 0.2553, 0.0842], ["Si", 0.5023, 0.5, 0.0848], ["Ge", 0.7412, 0.7538, 0.0836], ["Si", 0.1035, 0.3663, 0.044], ["Ge", 0.3816, 0.1398, 0.04], ["Si", 0.1212, 0.877, 0.042], ["Ge", 0.3831, 0.6268, 0.0405], ["Si", 0.6269, 0.3856, 0.038], ["Ge", 0.8761, 0.1227, 0.0441], ["Si", 0.6014, 0.87, 0.0387], ["Ge", 0.8817, 0.6317, 0.043], ["Si", 0.0059, 0.2253, 0.998], ["Ge", 0.2262, 0.0298, 0.0004], ["Si", 0.0181, 0.7375, 0.9991], ["Ge", 0.2089, 0.5148, 0.0058], ["Si", 0.5258, 0.247, 0.9946], ["Ge", 0.7253, 0.0193, 0.0021], ["Si", 0.5384, 0.7572, 0.9776], ["Ge", 0.752, 0.5287, 0.9925], ["O", 0.532, 0.6914, 0.5343], ["O", 0.3931, 0.2264, 0.8309], ["O", 0.1541, 0.8711, 0.8853], ["Y", 0.9728, 0.9066, 0.5428], ["O", 0.03, 0.4457, 0.8535], ["Y", 0.3893, 0.607, 0.827], ["O", 0.369, 0.3742, 0.5413], ["O", 0.852, 0.5784, 0.6585], ["Y", 0.0826, 0.6157, 0.544], ["O", 0.7341, 0.0258, 0.8493], ["Y", 0.7161, 0.4623, 0.622], ["O", 0.381, 0.8812, 0.5809], ["O", 0.2068, 0.5327, 0.8033], ["O", 0.7859, 0.9801, 0.9519], ["O", 0.1213, 0.641, 0.9858], ["O", 0.91, 0.7195, 0.5567], ["O", 0.5383, 0.7456, 0.8219], ["Y", 0.8322, 0.6571, 0.7234], ["O", 0.2787, 0.6054, 0.5679], ["Y", 0.6999, 0.1022, 0.6051], ["Y", 0.6445, 0.4237, 0.7539], ["Y", 0.8154, 0.1925, 0.8173], ["Er", 0.3435, 0.836, 0.9127], ["Y", 0.5515, 0.7875, 0.5958], ["O", 0.4627, 0.3787, 0.7297], ["O", 0.5711, 0.5036, 0.8142], ["O", 0.948, 0.7853, 0.9593], ["O", 0.1788, 0.2578, 0.7806], ["Er", 0.3738, 0.15, 0.9097], ["Er", 0.7574, 0.9765, 0.7156], ["O", 0.284, 0.0699, 0.5374], ["Y", 0.883, 0.8905, 0.8175], ["O", 0.8168, 0.5275, 0.779], ["O", 0.9937, 0.9758, 0.4806], ["O", 0.9656, 0.0844, 0.698], ["Y", 0.0454, 0.1092, 0.7594], ["O", 0.3799, 0.1447, 0.7002], ["O", 0.8221, 0.277, 0.6157], ["O", 0.0626, 0.7408, 0.6372], ["O", 0.8645, 0.8332, 0.6871], ["O", 0.8154, 0.7565, 0.8677], ["Er", 0.0683, 0.0598, 0.8979], ["O", 0.3871, 0.9811, 0.8689], ["O", 0.6923, 0.6488, 0.5992], ["O", 0.9167, 0.1734, 0.8834], ["O", 0.6283, 0.1455, 0.9786], ["O", 0.444, 0.7224, 0.6465], ["Y", 0.3048, 0.4268, 0.6032], ["Er", 0.0429, 0.9372, 0.6611], ["O", 0.2942, 0.0005, 0.9508], ["O", 0.1715, 0.9296, 0.747], ["O", 0.5075, 0.1355, 0.6185], ["O", 0.8841, 0.3803, 0.4518], ["O", 0.2217, 0.2405, 0.5984], ["Y", 0.7131, 0.6476, 0.8237], ["O", 0.3649, 0.7116, 0.7359], ["O", 0.7608, 0.462, 0.5502], ["O", 0.0452, 0.5312, 0.4822], ["Er", 0.056, 0.5379, 0.6603], ["O", 0.1965, 0.196, 0.8878], ["O", 0.2568, 0.5555, 0.6574], ["Y", 0.549, 0.7681, 0.7547], ["Er", 0.3834, 0.5122, 0.9326], ["O", 0.5564, 0.1584, 0.8865], ["Er", 0.7278, 0.6428, 0.5285], ["O", 0.5096, 0.4443, 0.4726], ["O", 0.7554, 0.787, 0.7735], ["O", 0.6512, 0.6582, 0.9755], ["O", 0.7924, 0.7786, 0.4822], ["Er", 0.205, 0.2379, 0.5233], ["O", 0.6972, 0.2521, 0.4695], ["O", 0.6293, 0.2366, 0.7952], ["O", 0.6221, 0.6093, 0.7236], ["Er", 0.4357, 0.566, 0.6873], ["Y", 0.3685, 0.2274, 0.7621], ["Er", 0.5359, 0.0473, 0.8293], ["Y", 0.8608, 0.2587, 0.6901], ["O", 0.8119, 0.5213, 0.9416], ["O", 0.3944, 0.0227, 0.7793], ["O", 0.4121, 0.6987, 0.9615], ["O", 0.1022, 0.1251, 0.9775], ["O", 0.0084, 0.2483, 0.5373], ["O", 0.509, 0.0624, 0.474], ["Y", 0.9081, 0.3817, 0.9037], ["Y", 0.2616, 0.7492, 0.6195], ["O", 0.3864, 0.4352, 0.8712], ["O", 0.8522, 0.0381, 0.7725], ["O", 0.3206, 0.2759, 0.4687], ["O", 0.7001, 0.3728, 0.6911], ["O", 0.7439, 0.3246, 0.8726], ["Y", 0.5182, 0.2453, 0.5011], ["Y", 0.5328, 0.252, 0.6737], ["O", 0.6629, 0.1973, 0.5471], ["O", 0.919, 0.2818, 0.7647], ["O", 0.9266, 0.2831, 0.962], ["O", 0.2444, 0.9409, 0.653], ["Er", 0.8466, 0.7526, 0.622], ["O", 0.7122, 0.9027, 0.602], ["Y", 0.7352, 0.131, 0.9101], ["O", 0.0165, 0.7421, 0.8052], ["Er", 0.3603, 0.9566, 0.7124], ["O", 0.0493, 0.0267, 0.8258], ["O", 0.3054, 0.6526, 0.8884], ["O", 0.9749, 0.0011, 0.6025], ["Er", 0.3304, 0.0698, 0.6056], ["O", 0.7062, 0.1273, 0.6765], ["O", 0.2732, 0.6971, 0.4817], ["Er", 0.2397, 0.953, 0.819], ["Y", 0.0242, 0.2747, 0.6049], ["Y", 0.7724, 0.7845, 0.9312], ["O", 0.5702, 0.8442, 0.9382], ["O", 0.1421, 0.8155, 0.5479], ["Er", 0.2195, 0.3429, 0.8426], ["O", 0.3743, 0.8867, 0.4486], ["O", 0.0219, 0.3467, 0.6691], ["O", 0.4597, 0.3042, 0.954], ["O", 0.2259, 0.4465, 0.9561], ["Er", 0.5538, 0.337, 0.851], ["Y", 0.8185, 0.298, 0.5238], ["Y", 0.1192, 0.685, 0.8585], ["O", 0.2615, 0.7642, 0.8163], ["O", 0.1399, 0.1314, 0.4485], ["Er", 0.0069, 0.4575, 0.7821], ["O", 0.6493, 0.6131, 0.4484], ["Y", 0.3973, 0.564, 0.5149], ["Y", 0.3076, 0.8835, 0.52], ["O", 0.0822, 0.4675, 0.5924], ["Y", 0.1702, 0.7168, 0.7578], ["O", 0.5642, 0.9258, 0.7189], ["O", 0.0295, 0.5902, 0.7293], ["O", 0.4961, 0.4266, 0.637]]}, "structure_after_r2scan": {"lattice_angstrom": [[11.106, 0.0, 0.0], [0.0, 11.106, 0.0], [0.0, 0.0, 32.296]], "sites_fractional": [["Si", 0.032, 0.0221, 0.4355], ["Ge", 0.2436, 0.2265, 0.4242], ["Si", 0.9889, 0.474, 0.4394], ["Ge", 0.2808, 0.7577, 0.429], ["Si", 0.4731, 0.9848, 0.4334], ["Ge", 0.7725, 0.2772, 0.4248], ["Si", 0.5505, 0.5101, 0.4322], ["Ge", 0.7453, 0.7385, 0.4355], ["Si", 0.1212, 0.3751, 0.3904], ["Ge", 0.3846, 0.1157, 0.3832], ["Si", 0.1258, 0.8733, 0.3912], ["Ge", 0.3994, 0.6174, 0.3892], ["Si", 0.6329, 0.3806, 0.3826], ["Ge", 0.889, 0.1212, 0.39], ["Si", 0.6201, 0.8742, 0.3932], ["Ge", 0.891, 0.6239, 0.3932], ["Si", 0.004, 0.2513, 0.3447], ["Ge", 0.2449, 0.9956, 0.3434], ["Si", 0.0052, 0.7503, 0.3462], ["Ge", 0.2499, 0.501, 0.3467], ["Si", 0.5051, 0.2512, 0.3432], ["Ge", 0.7471, 0.9999, 0.3474], ["Si", 0.5082, 0.7522, 0.3449], ["Ge", 0.7577, 0.5111, 0.3436], ["Si", 0.1223, 0.125, 0.3009], ["Ge", 0.3778, 0.375, 0.3009], ["Si", 0.1223, 0.625, 0.3009], ["Ge", 0.3778, 0.875, 0.3009], ["Si", 0.6223, 0.125, 0.3009], ["Ge", 0.8778, 0.375, 0.3009], ["Si", 0.6223, 0.625, 0.3009], ["Ge", 0.8778, 0.875, 0.3009], ["Si", 0.0027, 0.0, 0.2579], ["Ge", 0.2472, 0.25, 0.2579], ["Si", 0.0027, 0.5, 0.2579], ["Ge", 0.2472, 0.75, 0.2579], ["Si", 0.5027, 0.0, 0.2579], ["Ge", 0.7472, 0.25, 0.2579], ["Si", 0.5027, 0.5, 0.2579], ["Ge", 0.7472, 0.75, 0.2579], ["Si", 0.1223, 0.375, 0.2149], ["Ge", 0.3778, 0.125, 0.2149], ["Si", 0.1223, 0.875, 0.2149], ["Ge", 0.3778, 0.625, 0.2149], ["Si", 0.6223, 0.375, 0.2149], ["Ge", 0.8778, 0.125, 0.2149], ["Si", 0.6223, 0.875, 0.2149], ["Ge", 0.8778, 0.625, 0.2149], ["Si", 0.0027, 0.25, 0.1719], ["Ge", 0.2472, 0.0, 0.1719], ["Si", 0.0027, 0.75, 0.1719], ["Ge", 0.2472, 0.5, 0.1719], ["Si", 0.5027, 0.25, 0.1719], ["Ge", 0.7472, 0.0, 0.1719], ["Si", 0.5027, 0.75, 0.1719], ["Ge", 0.7472, 0.5, 0.1719], ["Si", 0.1223, 0.125, 0.129], ["Ge", 0.3778, 0.375, 0.129], ["Si", 0.1223, 0.625, 0.129], ["Ge", 0.3778, 0.875, 0.129], ["Si", 0.6223, 0.125, 0.129], ["Ge", 0.8778, 0.375, 0.129], ["Si", 0.6223, 0.625, 0.129], ["Ge", 0.8778, 0.875, 0.129], ["Si", 0.9999, 0.001, 0.0854], ["Ge", 0.2468, 0.253, 0.086], ["Si", 0.9954, 0.5008, 0.0864], ["Ge", 0.25, 0.7477, 0.0841], ["Si", 0.4983, 0.0016, 0.0845], ["Ge", 0.7456, 0.2558, 0.0836], ["Si", 0.498, 0.5024, 0.0846], ["Ge", 0.74, 0.7547, 0.0835], ["Si", 0.1093, 0.3692, 0.0446], ["Ge", 0.3824, 0.1356, 0.0413], ["Si", 0.1176, 0.8744, 0.0418], ["Ge", 0.388, 0.6319, 0.0382], ["Si", 0.6198, 0.3841, 0.038], ["Ge", 0.8805, 0.1298, 0.0417], ["Si", 0.6049, 0.8741, 0.0375], ["Ge", 0.8766, 0.6297, 0.0422], ["Si", 0.0206, 0.2295, 0.9973], ["Ge", 0.2316, 0.0223, 0.002], ["Si", 0.0147, 0.7344, 0.9986], ["Ge", 0.2141, 0.5163, 0.0058], ["Si", 0.5187, 0.2427, 0.9949], ["Ge", 0.7285, 0.0238, 0.0007], ["Si", 0.5291, 0.7608, 0.9776], ["Ge", 0.7391, 0.5284, 0.993], ["O", 0.5181, 0.6739, 0.5356], ["O", 0.3692, 0.2483, 0.8224], ["O", 0.1382, 0.8859, 0.8842], ["Y", 0.9331, 0.8778, 0.5343], ["O", 0.9958, 0.4044, 0.8483], ["Y", 0.366, 0.6086, 0.8223], ["O", 0.347, 0.3716, 0.542], ["O", 0.839, 0.575, 0.6578], ["Y", 0.0666, 0.6056, 0.5448], ["O", 0.6946, 0.0275, 0.8437], ["Y", 0.7025, 0.458, 0.6228], ["O", 0.3553, 0.8697, 0.5819], ["O", 0.1714, 0.5383, 0.8082], ["O", 0.7854, 0.9834, 0.9498], ["O", 0.1212, 0.6401, 0.9872], ["O", 0.8889, 0.6941, 0.5582], ["O", 0.5194, 0.74, 0.8203], ["Y", 0.8145, 0.6508, 0.7226], ["O", 0.2645, 0.6047, 0.5695], ["Y", 0.6788, 0.0873, 0.6056], ["Y", 0.6299, 0.4172, 0.7536], ["Y", 0.7907, 0.1919, 0.8168], ["Er", 0.3346, 0.8434, 0.9087], ["Y", 0.5267, 0.7712, 0.5969], ["O", 0.4451, 0.3773, 0.7274], ["O", 0.5526, 0.5018, 0.8122], ["O", 0.9455, 0.7758, 0.9573], ["O", 0.1397, 0.2764, 0.7788], ["Er", 0.3491, 0.1508, 0.9135], ["Er", 0.7312, 0.9683, 0.7157], ["O", 0.2672, 0.0631, 0.5396], ["Y", 0.8547, 0.8913, 0.8166], ["O", 0.799, 0.5214, 0.7786], ["O", 0.9765, 0.9725, 0.4777], ["O", 0.9477, 0.0761, 0.6951], ["Y", 0.0174, 0.1071, 0.7575], ["O", 0.3497, 0.1501, 0.697], ["O", 0.8115, 0.2637, 0.6152], ["O", 0.0505, 0.7322, 0.6426], ["O", 0.8391, 0.8289, 0.6867], ["O", 0.7963, 0.757, 0.8671], ["Er", 0.0444, 0.0665, 0.8954], ["O", 0.3632, 0.9901, 0.8651], ["O", 0.6746, 0.6408, 0.5997], ["O", 0.8816, 0.1591, 0.8832], ["O", 0.6245, 0.1454, 0.9776], ["O", 0.4251, 0.721, 0.6527], ["Y", 0.2906, 0.4243, 0.6042], ["Er", 0.0192, 0.924, 0.66], ["O", 0.2986, 0.9925, 0.9518], ["O", 0.1536, 0.9254, 0.7463], ["O", 0.4873, 0.1249, 0.6191], ["O", 0.8806, 0.3781, 0.4517], ["O", 0.2084, 0.2349, 0.5993], ["Y", 0.6944, 0.6435, 0.8231], ["O", 0.3503, 0.6661, 0.7466], ["O", 0.7445, 0.4502, 0.5521], ["O", 0.0442, 0.5229, 0.4825], ["Er", 0.0398, 0.5362, 0.6629], ["O", 0.1798, 0.194, 0.8852], ["O", 0.2411, 0.5494, 0.6598], ["Y", 0.5288, 0.7588, 0.7534], ["Er", 0.3644, 0.5286, 0.9289], ["O", 0.5183, 0.1639, 0.8831], ["Er", 0.7097, 0.6276, 0.5304], ["O", 0.4994, 0.4427, 0.4731], ["O", 0.7343, 0.7816, 0.7721], ["O", 0.6438, 0.6603, 0.9741], ["O", 0.7873, 0.7724, 0.4871], ["Er", 0.1957, 0.2321, 0.5255], ["O", 0.6932, 0.2517, 0.4712], ["O", 0.6083, 0.2404, 0.7949], ["O", 0.6072, 0.6028, 0.7216], ["Er", 0.4181, 0.5549, 0.6898], ["Y", 0.326, 0.244, 0.7571], ["Er", 0.4996, 0.0688, 0.8239], ["Y", 0.841, 0.2488, 0.6882], ["O", 0.794, 0.5036, 0.9425], ["O", 0.3528, 0.0434, 0.777], ["O", 0.4065, 0.7088, 0.9549], ["O", 0.1181, 0.1266, 0.9795], ["O", 0.001, 0.2477, 0.5395], ["O", 0.5093, 0.0622, 0.4729], ["Y", 0.8833, 0.3655, 0.9027], ["Y", 0.2451, 0.7409, 0.6237], ["O", 0.3645, 0.441, 0.8701], ["O", 0.8292, 0.0338, 0.7697], ["O", 0.3126, 0.2645, 0.4713], ["O", 0.6814, 0.3647, 0.6894], ["O", 0.7131, 0.3131, 0.8727], ["Y", 0.5107, 0.2407, 0.5004], ["Y", 0.5134, 0.247, 0.6728], ["O", 0.6486, 0.1854, 0.5482], ["O", 0.8883, 0.2738, 0.761], ["O", 0.9557, 0.2814, 0.9572], ["O", 0.2205, 0.9398, 0.6532], ["Er", 0.8268, 0.7536, 0.6208], ["O", 0.6785, 0.8897, 0.6034], ["Y", 0.697, 0.1166, 0.9063], ["O", 0.0003, 0.7584, 0.8057], ["Er", 0.3345, 0.9695, 0.7133], ["O", 0.0244, 0.0343, 0.8249], ["O", 0.2828, 0.6614, 0.8869], ["O", 0.9297, 0.939, 0.6015], ["Er", 0.3117, 0.0612, 0.606], ["O", 0.6842, 0.1167, 0.6765], ["O", 0.2679, 0.6966, 0.4803], ["Er", 0.2132, 0.9588, 0.8183], ["Y", 0.0143, 0.2825, 0.6065], ["Y", 0.7644, 0.7873, 0.932], ["O", 0.5687, 0.8531, 0.9392], ["O", 0.1102, 0.8037, 0.5415], ["Er", 0.1968, 0.3471, 0.8426], ["O", 0.367, 0.8897, 0.4499], ["O", 0.0029, 0.3464, 0.6714], ["O", 0.4446, 0.2913, 0.9549], ["O", 0.2224, 0.4483, 0.9556], ["Er", 0.5273, 0.3411, 0.8496], ["Y", 0.8071, 0.2855, 0.5274], ["Y", 0.1015, 0.7025, 0.8599], ["O", 0.2431, 0.773, 0.8162], ["O", 0.1337, 0.1235, 0.4487], ["Er", 0.989, 0.4397, 0.7805], ["O", 0.649, 0.6073, 0.4515], ["Y", 0.3787, 0.5569, 0.5141], ["Y", 0.2796, 0.8764, 0.5205], ["O", 0.0705, 0.4678, 0.5961], ["Y", 0.1474, 0.7129, 0.7596], ["O", 0.5342, 0.9292, 0.7236], ["O", 0.0115, 0.5842, 0.7306], ["O", 0.4768, 0.4223, 0.6376]]}, "definitions": "The barrier for holes is the channel's valence edge less the insulator's, and that for electrons is the insulator's conduction edge less the channel's. By our own rule, the glass's valence edge passes over one filled level for every 20 anions, which in oxides usually puts it 0.2 to 0.7 eV under the highest, and with nitrogen can put it further. Its conduction edge passes over up to as many empty levels that are spread over fewer than ten atoms.", "run_times": ["r²SCAN and HSE06 on the channel's crystal in our DFT code (8 atoms): 40 s on 16 vCPUs (AMD EPYC).", "melt, quench and vibrations of the glass with PET-MAD, 6 runs (100 atoms): 2,174 to 2,250 s each on 4 vCPUs (AMD EPYC).", "r²SCAN relaxation of the glass in our DFT code, 6 runs (100 atoms): 109 to 441 s each on 16 vCPUs (AMD EPYC, Intel Xeon).", "levels of the glass in our DFT code, once with HSE06 and twice with dielectric-dependent PBE0, 6 runs (100 atoms): 219 to 550 s each on 16 vCPUs (AMD EPYC, Intel Xeon).", "melt and quench of the insulator on the channel with PET-MAD, 10 runs (219 atoms): 588 to 1,283 s each on 16 vCPUs (AMD EPYC, Intel Xeon).", "r²SCAN relaxation of the stack in our DFT code, 10 runs (219 atoms): 233 to 487 s each on 16 vCPUs (AMD EPYC, Intel Xeon)."]}